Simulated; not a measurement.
{"formula": "C10H9NO5S", "space_group": "P-1", "property": "orbital make-up of the electronic states", "method": {"name": "r²SCAN+rVV10, with Löwdin's projections of the states", "program": "our DFT code", "known_error": "In our tests on 61 crystals, our DFT code and VASP agreed within 0.05 eV on a centre and 1 point on a share nine times in ten, but another choice of orbitals often changes a share by 10 to 60% of itself, and typically moves a centre by 0.1 eV, or by 0.3 for an early metal's d and 0.7 for a metal's p."}, "notes": ["Our DFT code projects the states on free atoms' orbitals, made orthogonal by Löwdin's method, and our own script averages over energy, so counts and shares are approximate.", "A shell's centre is the mean energy of the middle 80% of its filled states, over all its element's atoms, and its marks are the means around their 10% and 90% points. Its count includes its share of the bonds, so a formally empty shell has one too.", "Energies are from the valence-band top, and states are counted down to −12 eV. A shell may have gaps between its marks, so its centre is a mean and needn't be a level. Weight in a distant band can pull a mark far out, and the centre too.", "The shares of the highest filled and the lowest empty state are means over any states that are degenerate with them. Those within 0.3 eV can differ, since a flatter band nearby can outweigh that state.", "The rest of the states lies in shells that aren't named, such as most elements' outer s, or in no orbital, as between the atoms.", "The remaining notes are on the crystal's structure and ground state.", "In a crystal of molecules, the gap in r²SCAN+rVV10 was typically 35 to 45% narrower than by G₀W₀ in our tests."], "caution": "Some of these results are doubtful; see the notes after them.", "structure": {"cell": {"a": 7.717, "b": 8.198, "c": 8.7, "alpha": 104.74, "beta": 100.57, "gamma": 94.51}, "sites": [["C", "2i", -0.0002, 0.2658, 0.1807], ["C", "2i", 0.05, 0.754, 0.2564], ["C", "2i", 0.0548, 0.2985, 0.0359], ["C", "2i", 0.0726, 0.7705, 0.1068], ["C", "2i", 0.1099, 0.3354, 0.7397], ["C", "2i", 0.2147, 0.384, 0.0305], ["C", "2i", 0.2408, 0.4016, 0.8811], ["C", "2i", 0.2486, 0.9037, 0.7601], ["C", "2i", 0.3546, 0.7781, 0.6698], ["C", "2i", 0.4772, 0.2655, 0.5318], ["H", "2i", 0.1315, 0.3549, 0.6257], ["H", "2i", 0.153, 0.8067, 0.3649], ["H", "2i", 0.1461, 0.9364, 0.6725], ["H", "2i", 0.3166, 0.4332, 0.1404], ["H", "2i", 0.337, 1.021, 0.8275], ["H", "2i", 0.363, 0.4705, 0.8741], ["H", "2i", 0.3576, 0.2765, 0.4486], ["H", "2i", 0.4465, 0.2005, 0.6197], ["H", "2i", 0.4497, 0.6084, 0.4078], ["O", "2i", 0.078, 0.3151, 0.3216], ["O", "2i", 0.2888, 0.0538, 0.1433], ["O", "2i", 0.381, 0.6432, 0.6945], ["O", "2i", 0.4114, 0.7834, 0.0837], ["O", "2i", 0.4128, 0.8399, 0.5583], ["N", "2i", 0.1631, 0.8379, 0.8697], ["S", "2i", 0.2596, 0.8738, 0.0666]], "relaxed_in": "r²SCAN+rVV10", "starting_structure": "a measured one from the Crystallography Open Database"}, "values": {"filled_shells": {"C 2p": {"electrons_per_atom": 2.7, "centre_eV": -4.5, "lower_mark_eV": -8.9, "upper_mark_eV": -0.7}, "H 1s": {"electrons_per_atom": 0.7, "centre_eV": -5.04, "lower_mark_eV": -10.0, "upper_mark_eV": -2.1}, "O 2p": {"electrons_per_atom": 4.6, "centre_eV": -3.07, "lower_mark_eV": -6.7, "upper_mark_eV": -0.4}, "N 2p": {"electrons_per_atom": 3.7, "centre_eV": -5.06, "lower_mark_eV": -11.3, "upper_mark_eV": -0.3}, "S 3p": {"electrons_per_atom": 1.7, "centre_eV": -7.11, "lower_mark_eV": -10.8, "upper_mark_eV": -4.0}}, "shares_within_0.3_eV_of_the_valence_band_top_percent": {"O 2p": 45, "C 2p": 39, "N 2p": 13, "H 1s": 2, "the rest": 2}, "shares_within_0.3_eV_of_the_conduction_band_bottom_percent": {"C 2p": 73, "O 2p": 17, "N 2p": 3, "S 3p": 3, "the rest": 4}, "shares_of_the_highest_filled_state_percent": {"O 2p": 47, "C 2p": 29, "N 2p": 19, "H 1s": 2, "the rest": 2}, "shares_of_the_lowest_empty_state_percent": {"C 2p": 72, "O 2p": 17, "S 3p": 3, "N 2p": 3, "the rest": 4}}, "ground_state": {"method": "r²SCAN+rVV10", "program": "our DFT code", "energy_above_hull_meV_per_atom": 265, "magnetic_order": "none"}, "notes_on_the_results": {"notes": ["What a shell has below the lowest energy that is counted, as in the 2s bands of N, O and F, is left out, so its count can be short. That limit may run through a band here, so the marks and centres of N 2p and S 3p may depend on it.", "The remaining notes are on the crystal's structure and ground state.", "Its volume ends 5% smaller than in the measured structure from which it began. The calculation leaves out thermal and zero-point expansion."]}, "run_times": {"this_property": ["Our DFT code, r²SCAN+rVV10 single point with density of states (52 atoms, 48 k-points, 392-point k-mesh for the density of states): 2.0 min on 16 vCPUs (AMD EPYC)."]}}